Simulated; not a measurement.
{"formula": "CaMgAuAl", "space_group": "Cmc2_1", "property": "optical response and colour of a metal", "method": {"name": "r²SCAN", "program": "dft", "known_error": "In our tests on 21 metals, its reflectance near 633 nm missed the measured one by 4 percentage points in the median, but by 19 to 28 in copper, TiN and AuAl₂, and in an earlier test by 38 in VN."}, "notes": ["The spectrum is that of independent particles, without local fields or spin–orbit coupling. The free electrons' damping isn't calculated, but taken as 0.1 eV. The transitions between bands are smeared by 0.1 eV, and their lifetimes, which would smooth peaks and dips, are left out.", "A reflectance is a flat surface's at normal incidence, and the colour is that of its mirror reflection in daylight. They and ε are means over polarisations. The film is free-standing and has that mean ε, and the sunlight is AM1.5G. The sphere is far smaller than the wavelength, and a value for a range is a mean over photon energy. The dip is the lowest clear local minimum from 390 to 750 nm, and its place is only rough.", "r²SCAN puts the filled d bands of Au too high, so any transitions from them begin too low, in a true metal by some tenths of an eV.", "The lowest plasmon is taken as the first energy at which ε₁ rises through zero with an ε₂ under 2, or under 5 if that zero is sharp. The strongest peak of energy loss can lie far higher. Over 8 eV ε₁ often grazes zero, so the plasmon can be many eV wide, and another zero could have counted. Its energy hasn't been tested against measurement."], "structure": {"cell": {"a": 4.398, "b": 10.447, "c": 7.601}, "sites": [["Ca", "4a", 0, 0.0632, 0], ["Mg", "4a", 0, 0.3539, 0.1845], ["Au", "4a", 0, 0.2208, 0.4891], ["Al", "4a", 0, 0.3424, 0.7961]], "relaxed_in": "r²SCAN", "starting_structure": "a calculated one from the Open Quantum Materials Database"}, "values": {"unscreened_plasma_energy_of_free_electrons_eV": 4.51, "least_unscreened_plasma_energy_over_polarisations_eV": 3.74, "polarisation_of_plasmon_and_onset": "along c", "lowest_plasmon_eV": 10.85, "interband_onset_eV": null, "reflectance_percent": {"450 nm": 58, "550 nm": 53, "633 nm": 51, "650 nm": 51}, "permittivity_at_633_nm": {"ε1": -0.74, "ε2": 16}, "dip_in_reflectance": {"wavelength_nm": 660, "reflectance_percent": 51}, "interband_ε2": {"0.5 eV": 52, "0.75 eV": 42, "1 eV": 32, "1.25 eV": 23, "1.5 eV": 16, "2 eV": 16, "3 eV": 11, "5 eV": 3.8}, "plasmonic_quality_−ε1/ε2_at_633_nm": 0.05, "colour_CIELAB": {"L*": 78, "a*": 0, "b*": -5, "C*": 5}, "sunlight_absorbed_by_an_opaque_piece_percent": 38, "daylight_through_a_10_nm_film_percent": 26, "width_of_hyperbolic_range_eV": 0.0, "absorption_of_a_small_sphere_in_water_um2_per_um3": {"400 to 700 nm": 18, "700 to 1350 nm": 6.6}, "mean_interband_ε2_from_800_to_2500_nm": 32}, "ground_state": {"method": "r²SCAN", "program": "dft", "energy_above_hull_meV_per_atom": 12, "magnetic_order": "none"}, "notes_on_the_results": {"notes": ["The free electrons' plasma energy is 4.51 eV (4.7 along a, 3.7 along b and 5.0 along c). The plasmon is given for light polarised along c, where the crystal conducts best. That polarisation's ε₁ first rises through zero at 2.17 eV, but with an ε₂ of 13 that is too damped to count as a plasmon. The lowest zero that is sharp, or has little loss, is the plasmon at 10.85 eV.", "Up to 8 eV, the mean ε₂ of the transitions between bands has a local peak of 17 at 2.4 eV. For light polarised along c, the ε₂ of the transitions between bands is already over 1 at 0.3 eV, the lowest energy that is looked at, so no onset is given. A clear window, in which it stays under 1 just above the plasmon, is looked for only where the plasmon lies under 5 eV.", "At 633 nm, by axis, ε is −0.97 + 17i along a, 2.1 + 17i along b and −3.4 + 12i along c. Depending on the polarisation, it reflects 52% along a, 49% along b and 52% along c, a contrast of 3 points.", "The absorption of a small sphere of it in water has no strong, clear peak between 0.5 and 5 eV, but rises to 109 μm² per μm³ by 5 eV. The sphere's plasmon needs ε₁ near −3.5 and a small ε₂.", "From 1.72 eV to 2.34 eV, ε₁ is negative for one polarisation and positive for another, and that is the widest of several such stretches. But to count as hyperbolic it has to be larger in size than ε₂ in both, and no such range is 0.05 eV wide. Within that stretch it comes nearest at 1.92 eV, where ε is −0.53 + 16i along a, 2.1 + 17i along b and −3.7 + 13i along c."]}, "run_times": {"this_property": ["r²SCAN single point with independent-particle optics (8 atoms, 400 k-points, 200-point k-mesh for the optics, 104 bands, k·p interpolation between the k-points): 1.8 min on 4 vCPUs (AMD EPYC)."]}}